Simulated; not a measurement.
{"formula": "La2Co4AlGe3", "space_group": "P-4m2", "property": "magnetic ground state among collinear orders", "method": {"name": "r²SCAN", "program": "dft", "known_error": "On metals of V to Ni other than oxides and halides in our tests, it told rightly whether a magnet has a net moment or is an antiferromagnet in 82 of 96, made strong magnets' net moments 14% too large on average, and gave moments to 13 of 22 that have no magnetic order. Its competing phases and elements may have used any of our builds. Put on one zero, their energies agreed within 0.13 meV per atom in nine of ten, but about one magnetic run in fifty ended in another state."}, "notes": ["The moments are spins alone, and a site's is that within a sphere whose radius is about 0.4 of its atom's shortest bond.", "A label such as Co1 counts that element's sites, in the structure's order.", "r²SCAN puts the magnetic metals Cr, Fe and Co too low in energy beside many of their compounds, so one that has been made can seem unstable, most of all where that element is among its competing phases.", "Plain r²SCAN's moments in the antiferromagnetic metals that we tested were about right where the measured ones are large, but 1 to 2 μB too high where those are about 2 μB or less. Plain r²SCAN also gives moments, small or large, to many metals that have no magnetic order."], "caution": "Some of these results are doubtful; see the notes after them.", "values": {"magnetic_order": "antiferromagnetic", "kind_of_order_is_decided_in_this_method": true, "net_moment_μB_per_formula_unit": 0.0, "site_moments_μB": {"Co1": [1.48, -1.48], "Co2": [1.48, -1.48], "Co3": [1.0, -1.0]}, "list_of_orders": [{"order": "the ground state's order (spins opposed in half of the Co1–Co2 pairs at 2.90 Å, half of the Co3–Co3 pairs at 3.94 Å, all of the Co1–Co1 pairs at 4.10 Å and half of the Co1–Co3 pairs at 4.25 Å)", "energy_meV_per_magnetic_atom": -25}, {"order": "spins opposed in all of the Co1–Co2 pairs at 2.90 Å, none of the Co3–Co3 pairs at 3.94 Å, none of the Co1–Co1 pairs at 4.10 Å and all of the Co1–Co3 pairs at 4.25 Å (0.7 to 1.2 μB on Co)", "energy_meV_per_magnetic_atom": -4.7}, {"order": "spins opposed in half of the Co1–Co2 pairs at 2.90 Å, half of the Co3–Co3 pairs at 3.94 Å, half of the Co1–Co1 pairs at 4.10 Å and 3/4 of the Co1–Co3 pairs at 4.25 Å", "energy_meV_per_magnetic_atom": -1.5}, {"order": "spins opposed in all of the Co1–Co2 pairs at 2.90 Å, none of the Co3–Co3 pairs at 3.94 Å, none of the Co1–Co1 pairs at 4.10 Å and none of the Co1–Co3 pairs at 4.25 Å (0.6 to 1.1 μB on Co)", "energy_meV_per_magnetic_atom": 0}]}, "structure": {"cell": {"a": 4.131, "c": 10.119}, "sites": [["La", "2g", 0, 0.5, 0.2514], ["Co", "1a", 0, 0, 0], ["Co", "1b", 0.5, 0.5, 0], ["Co", "2g", 0, 0.5, 0.6304], ["Al", "1c", 0.5, 0.5, 0.5], ["Ge", "1d", 0, 0, 0.5], ["Ge", "2g", 0, 0.5, 0.8742]], "relaxed_in": "r²SCAN", "starting_structure": "a guess, made by putting other elements into a known structure and scaling its cell"}, "ground_state": {"method": "r²SCAN", "program": "dft", "energy_above_hull_meV_per_atom": 131}, "notes_on_the_results": {"notes": ["By their coarse meshes of k-points, the list's energies can be several meV off.", "Spins are opposed in half of the Co1–Co2 pairs at 2.92 Å and in half of the Co3–Co3 pairs at 3.94 Å.", "This is the lowest state found from 13 collinear starts. The list's distances and energies, per Co, are from rougher runs with fewer k-points, on the structure relaxed from parallel spins. With the two compared states relaxed and with the full k-points, this state lies 29 meV per Co below the state that parallel spins led to. Some spins of a parallel start turned over by themselves, so there is no relaxed parallel state to compare with. One of the rougher runs did end with its spins parallel on Co1 and Co2 with Co3 opposed (0.4 to 1.2 μB on Co), at +29 on the list's scale. The list leaves out further states, from +1.2 up.", "In its magnetic order, a distortion strains the crystal by up to 0.5% and shifts atoms by up to 0.02 Å, which is averaged out in the structure that is given."]}}